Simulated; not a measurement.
{"formula": "CsPdP4O12", "space_group": "P2_1", "property": "electric field gradients and quadrupole couplings", "method": {"name": "r²SCAN", "program": "dft", "known_error": "In our tests on 74 crystals, none a known magnet or with a U, 83 quadrupole couplings lay typically 10% from the measured ones, but small ones can be far off, and in four salts with nearly degenerate d orbitals Fe's Mössbauer splittings were mostly 1.6 to 3 times too large."}, "notes": ["The gradients are for atoms at rest. Vzz is the tensor's principal value of largest size. A coupling is the size of eQVzz/h, for the isotope's tabulated quadrupole moment Q (Stone, IAEA, INDC(NDS)-0833, 2021). A site's number counts its element's sites in the structure's order.", "The gradients are those of the magnetic state, whose order, uneven filling of the orbitals or slight distortion can give a site a gradient or an asymmetry that the structure's symmetry forbids. Where it makes a site's atoms differ, the largest is given. An NQR line leaves out the hyperfine field of that order, which would split it.", "The remaining notes are on the crystal's structure and ground state.", "r²SCAN can choose the wrong magnetic order, or give one to a crystal that really has none."], "caution": "Some of these results are doubtful; see the notes after them.", "values": {"sites": {"Cs": {"Vzz_1e21_V_per_m2": -9.18, "asymmetry": 0.6, "isotope": "133Cs", "quadrupole_coupling_size_MHz": 0.762, "highest_NQR_line_MHz": 0.157}, "Pd": {"Vzz_1e21_V_per_m2": null}, "P1": {"Vzz_1e21_V_per_m2": -8.31, "asymmetry": 0.48}, "P2": {"Vzz_1e21_V_per_m2": -8.57, "asymmetry": 0.36}, "P3": {"Vzz_1e21_V_per_m2": -6.83, "asymmetry": 0.47}, "P4": {"Vzz_1e21_V_per_m2": -6.38, "asymmetry": 0.7}, "O1": {"Vzz_1e21_V_per_m2": 11.9, "asymmetry": 0.6, "Vzz_axis": "at 25° to its shortest bond (to P)", "isotope": "17O", "quadrupole_coupling_size_MHz": 7.36, "highest_NQR_line_MHz": 2.08}, "O2": {"Vzz_1e21_V_per_m2": 11.3, "asymmetry": 0.91, "Vzz_axis": "at 32° to its shortest bond (to P)", "isotope": "17O", "quadrupole_coupling_size_MHz": 6.99, "highest_NQR_line_MHz": 1.88}, "O3": {"Vzz_1e21_V_per_m2": 7.09, "asymmetry": 0.18, "Vzz_axis": "towards a neighbouring P", "isotope": "17O", "quadrupole_coupling_size_MHz": 4.39, "highest_NQR_line_MHz": 1.31}, "O4": {"Vzz_1e21_V_per_m2": 8.45, "asymmetry": 0.46, "Vzz_axis": "at 13° to its shortest bond (to P)", "isotope": "17O", "quadrupole_coupling_size_MHz": 5.23, "highest_NQR_line_MHz": 1.51}, "O5": {"Vzz_1e21_V_per_m2": 8.56, "asymmetry": 0.44, "Vzz_axis": "at 13° to its shortest bond (to P)", "isotope": "17O", "quadrupole_coupling_size_MHz": 5.3, "highest_NQR_line_MHz": 1.54}, "O6": {"Vzz_1e21_V_per_m2": 11.3, "asymmetry": 0.57, "Vzz_axis": "at 24° to its shortest bond (to P)", "isotope": "17O", "quadrupole_coupling_size_MHz": 7.01, "highest_NQR_line_MHz": 1.99}, "O7": {"Vzz_1e21_V_per_m2": 11.6, "asymmetry": 0.49, "Vzz_axis": "at 24° to its shortest bond (to P)", "isotope": "17O", "quadrupole_coupling_size_MHz": 7.2, "highest_NQR_line_MHz": 2.07}, "O8": {"Vzz_1e21_V_per_m2": 7.4, "asymmetry": 0.25, "Vzz_axis": "towards a neighbouring P", "isotope": "17O", "quadrupole_coupling_size_MHz": 4.58, "highest_NQR_line_MHz": 1.36}, "O9": {"Vzz_1e21_V_per_m2": 14.0, "asymmetry": 0.27, "Vzz_axis": "along b", "isotope": "17O", "quadrupole_coupling_size_MHz": 8.67, "highest_NQR_line_MHz": 2.56}, "O10": {"Vzz_1e21_V_per_m2": 13.6, "asymmetry": 0.29, "Vzz_axis": "at 22° to its shortest bond (to P)", "isotope": "17O", "quadrupole_coupling_size_MHz": 8.42, "highest_NQR_line_MHz": 2.49}, "O11": {"Vzz_1e21_V_per_m2": 12.9, "asymmetry": 0.59, "Vzz_axis": "at 26° to its shortest bond (to P)", "isotope": "17O", "quadrupole_coupling_size_MHz": 8.01, "highest_NQR_line_MHz": 2.27}, "O12": {"Vzz_1e21_V_per_m2": 13.9, "asymmetry": 0.34, "Vzz_axis": "at 22° to its shortest bond (to P)", "isotope": "17O", "quadrupole_coupling_size_MHz": 8.59, "highest_NQR_line_MHz": 2.52}}}, "structure": {"cell": {"a": 5.257, "b": 13.599, "c": 7.509, "beta": 101.96}, "sites": [["Cs", "2a", 0.1003, 0.0022, 0.3334], ["Pd", "2a", 0.0036, 0.7352, 0.0134], ["P", "2a", 0.2908, 0.3205, 0.3606], ["P", "2a", 0.3705, 0.68, 0.4035], ["P", "2a", 0.4898, 0.0952, 0.9285], ["P", "2a", 0.4954, 0.8751, 0.9467], ["O", "2a", 0.1231, 0.7192, 0.284], ["O", "2a", 0.1354, 0.2363, 0.2566], ["O", "2a", 0.1636, 0.4119, 0.3954], ["O", "2a", 0.2302, 0.0973, 0.9772], ["O", "2a", 0.2397, 0.8732, 1.0016], ["O", "2a", 0.2884, 0.3187, 0.9306], ["O", "2a", 0.3015, 0.6576, 0.957], ["O", "2a", 0.352, 0.6227, 0.565], ["O", "2a", 0.3993, 0.4857, 0.0501], ["O", "2a", 0.4445, 0.275, 0.5472], ["O", "2a", 0.4691, 0.843, 0.7412], ["O", "2a", 0.4649, 0.1186, 0.7187]], "relaxed_in": "r²SCAN", "starting_structure": "a guess, made by putting other elements into another crystal's structure, and relaxing or resizing it with learned potentials"}, "ground_state": {"method": "r²SCAN", "program": "dft", "energy_above_hull_meV_per_atom": 0, "magnetic_order": "ferromagnetic", "kind_of_order_is_decided_in_this_method": false}, "notes_on_the_results": {"notes": ["In 10²¹ V/m², Vzz comes out as −11.8 (asymmetry 0.29) at Pd. That isn't given as a value, since it's what is left of large parts that cancel, on which our codes have disagreed.", "By Löwdin's projections, O10's p orbital along the axis of Vzz holds 1.47 electrons, and the two across it 1.80 each on average; O12's p orbital along the axis of Vzz holds 1.48 electrons, and the two across it 1.80 each on average; O9's p orbital along the axis of Vzz holds 1.48 electrons, and the two across it 1.81 each on average. These counts move charge from anions to cations, so they compare only between sites with like neighbours, and to about 0.03 electron. In our tests such counts followed large changes of a gradient, but not always those of about 10%.", "Where the asymmetry is near 1, Vzz's sign and axis say little.", "The remaining notes are on the crystal's structure and ground state.", "The magnetic order is undecided, since the lowest states are too close to rank with confidence.", "Without a U, the gap in r²SCAN of a compound with moments on an open d shell can be several times too narrow."]}, "run_times": {"this_property": ["r²SCAN single point with electric field gradients (36 atoms, 80 k-points, spin-polarised): 2.1 min on 16 vCPUs (Intel Xeon).", "r²SCAN single point (36 atoms, 80 k-points, spin-polarised): 3.0 min on 16 vCPUs (Intel Xeon).", "Together these used 82 vCPU-minutes."]}}